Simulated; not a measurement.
{"formula": "CaPb4Se5", "space_group": "I4/mmm", "property": "refractive index and optical absorption", "method": {"name": "r²SCAN with spin–orbit coupling, by independent particles, with the shift that would give HSE06's gap without the coupling, and without excitons, local fields or phonons", "program": "dft", "known_error": "In our tests it missed 15 measured gaps of compounds of Tl, Pb or Bi by 0.4 eV on average, mostly too low, and eight refractive indices were 4% too high."}, "notes": ["Each transition is smeared by 0.1 eV, which limits how well an onset is placed.", "The remaining notes are on the crystal's structure and ground state.", "The ground state's two gaps alone don't show whether spin–orbit coupling has inverted the bands.", "Without spin–orbit coupling, the gap in r²SCAN+rVV10 of a compound of Pb, Bi or Po can be far wider than the real one, as it is in PbTe and Bi₂Te₃.", "With spin–orbit coupling a gap in r²SCAN+rVV10 is usually too narrow, unless the bands are inverted, so it needn't be nearer the real one than the gap without."], "values": {"refractive_index_at_long_wavelengths": 4.25, "electronic_permittivity": 18.1, "refractive_index_at_589_nm": 4.86, "refractive_index_at_589_nm_by_polarisation": {"across c": 5.04, "along c": 4.5}, "birefringence_at_long_wavelengths": 0.521, "birefringence_at_589_nm": 0.546, "abbe_number": null, "onset_of_direct_absorption_at_1_per_μm_eV": 0.52, "onset_above_band_gap_eV": 0.0, "onset_of_direct_absorption_at_10_per_μm_eV": 1.25, "direct_absorption_at_589_nm_per_μm": 34, "efficiency_of_an_ideal_solar_cell_0.5_μm_thick_by_direct_absorption_percent": 15.4}, "structure": {"cell": {"a": 4.316, "c": 30.54}, "sites": [["Ca", "2a", 0, 0, 0], ["Pb", "4e", 0, 0, 0.1997], ["Pb", "4e", 0, 0, 0.4011], ["Se", "2b", 0, 0, 0.5], ["Se", "4e", 0, 0, 0.097], ["Se", "4e", 0, 0, 0.2995]], "relaxed_in": "r²SCAN+rVV10", "starting_structure": "a calculated one from the Alexandria database"}, "ground_state": {"method": "r²SCAN+rVV10", "program": "dft", "energy_above_hull_meV_per_atom": 9, "magnetic_order": "none"}, "notes_on_the_results": {"notes": ["Every transition is moved up by 0.13 eV, which without the coupling would make the least direct gap 1.14 eV, as in HSE06. The coupling narrows r²SCAN's least direct gap by 0.62 eV, to 0.39 eV, which the shift makes 0.52 eV. It narrows r²SCAN's band gap by 0.57 eV, and the same change turns the 1.09 eV in HSE06 into 0.52 eV.", "Some polarisation reaches 1 per μm at 0.52 eV, and at 0.71 eV all of them do, a spread of 0.19 eV. By axis, it is first reached at 0.52 eV across c and 0.71 eV along c.", "Up to 8 eV, the mean ε₂, smoothed by 0.1 eV, has a peak of 24 at 2.9 eV.", "Light of 589 nm lies above the direct gap, so the index there is the real part of a complex one, which we haven't tested and which can change fast with the wavelength. The mean index doesn't rise from 656 nm to 486, where it is 4.51 and 4.44, so it has no Abbe number.", "Sunlight (AM1.5G) offers 66.2 mA/cm² above the band gap of 0.52 eV, of which a film 500 nm thick on a mirror, with no reflection at its front, absorbs 64.7. With only the radiative loss of a perfect absorber with that gap, a film's efficiency would be 15.4%.", "Without the coupling, by the same functional and shift, absorption would reach 1 per μm at 1.23 eV, which is 0.14 eV above its band gap of 1.09 eV; the spread between polarisations would be 0.25 eV; at 589 nm the absorption would be 15 per μm and the index 4.82; a film's efficiency would be 29.0%."]}, "run_times": {"this_property": ["r²SCAN single point, 2 runs (10 atoms): 14 s (49 k-points) and 21 s (144 k-points) on 4 vCPUs (Intel Xeon).", "r²SCAN single point with band energies, 4 runs (10 atoms, 49 k-points): from 17 s (bands at 22 k-points) to 29 s (bands at 18 k-points) on 4 vCPUs (Intel Xeon), summing to 93 s.", "HSE06 single point with band energies (10 atoms, 49 k-points, bands at 4 k-points): 15 s on 16 vCPUs (AMD EPYC).", "r²SCAN+SOC single point with band energies (10 atoms, 49 k-points, with a search for the band edges over many further k-points): 13 s on 16 vCPUs (AMD EPYC).", "r²SCAN+SOC ground state and band symmetries (10 atoms, 6×6×6 k-mesh): 88 s on 16 vCPUs (Intel Xeon).", "r²SCAN+SOC single point with independent-particle optics (10 atoms, 243 k-points, 6,561-point k-mesh for the optics, 258 bands): 16 min on 16 vCPUs (Intel Xeon).", "r²SCAN single point with independent-particle optics (10 atoms, 243 k-points, 6,561-point k-mesh for the optics, 129 bands): 51 s on 16 vCPUs (AMD EPYC).", "r²SCAN single point with independent-particle optics (10 atoms, 81 k-points, 129 bands, k·p interpolation between the k-points): 85 s on 4 vCPUs (Intel Xeon).", "Together these used 5.3 vCPU-hours."]}}